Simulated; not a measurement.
{"formula": "TiP4O12", "space_group": "Pbcn", "property": "band gap", "method": {"name": "HSE06, without phonons or spin–orbit coupling, but for the values that name the coupling", "program": "dft"}, "notes": ["HSE06's band edges were sought on its k-mesh, at points where the ground state's bands lie at or near their edges, and where its own levels pointed to a narrower gap. So a place that symmetry doesn't fix is usually taken from those bands, and is only rough.", "Coordinates of k are in the reciprocal axes of the conventional cell."], "values": {"band_gap_eV": 4.62, "gap_type": "indirect, but nearly direct", "valence_top_at": "near k = (0, 0, 0.28)", "conduction_bottom_at": "Γ", "least_direct_gap_eV": 4.63, "least_direct_gap_at": "Γ", "band_gap_with_spin_orbit_eV": 4.61}, "structure": {"cell": {"a": 13.041, "b": 7.977, "c": 9.082}, "sites": [["Ti", "4c", 0, 0.1642, 0.25], ["P", "8d", 0.1507, 0.3275, 0.0039], ["P", "8d", 0.1454, 0.0407, 0.5183], ["O", "8d", 0.0669, 0.0231, 0.6379], ["O", "8d", 0.0736, 0.3123, 0.1299], ["O", "8d", 0.1141, 0.1474, 0.3894], ["O", "8d", 0.1291, 0.4309, 0.8765], ["O", "8d", 0.1778, 0.137, 0.9582], ["O", "8d", 0.2448, 0.119, 0.5883]], "relaxed_in": "r²SCAN", "starting_structure": "a calculated one from the Materials Project"}, "ground_state": {"method": "r²SCAN", "program": "dft", "energy_above_hull_meV_per_atom": 18, "band_gap_eV": 3.32, "magnetic_order": "none"}, "notes_on_the_results": {"notes": ["At their nearest, the two edges' k-points lie 0.20 Å⁻¹ apart.", "The gap with spin–orbit coupling is HSE06's, less the 0.01 eV that the coupling takes from the gap in r²SCAN on this structure."], "on_the_method": {"known_error": "In our tests on 35 oxides of early transition metals to which it gave over 4 eV, HSE06's gap was always wider than the measured one, mostly an edge of absorption, by 1.0 eV on average."}}, "run_times": {"this_property": ["HSE06 single point with band energies (68 atoms, 8 k-points, bands at 5 k-points): 49 s on 32 vCPUs (AMD EPYC).", "r²SCAN+SOC single point with band energies (68 atoms, 12 k-points, with a search for the band edges over many further k-points): 54 s on 16 vCPUs (AMD EPYC).", "Together these used 41 vCPU-minutes.", "Of these, the runs added for a study of the band edges with spin–orbit coupling (methods run: r²SCAN+SOC) used 14 vCPU-minutes.", "A calculation may also rest on runs that weren't added for it."]}}